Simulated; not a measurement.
{"film": "amorphous In–Ga–Zn oxide (In:Ga:Zn = 5:1:6)", "defect": "one added H", "series": "Added H atoms in amorphous In–Ga–Zn oxide (In:Ga:Zn = 5:1:6), from site to site", "method": "Plane-wave PAW DFT in our DFT code, at the one k-point (¼, ¼, ¼) and at the film's own fixed lattice. r²SCAN found the structures, with the middle of a smooth cutoff at 330 eV in the searches and then at 540 eV. HSE06, DD-PBE0 and HISS are single points at those structures, at 510 eV. DD-PBE0 has 1/ε∞ = 0.256 of exact exchange, by the film's calculated ε∞, and HISS is a double range-separated hybrid. An even number of electrons was relaxed without spin, and then tested for a lower magnetic state in r²SCAN, but in the hybrids only at saddles with a narrow gap. \"HSE06, relaxed\" is no single point, but has each structure converged again in HSE06. At each charge DFT relaxed starting structures about the site, and for a full shell that stayed there a learned potential proposed more. The lowest form at the site was taken, which needn't be the lowest in the cell. Where hops were searched, it then settled, step by step, into any lower minimum that it reaches with its electrons kept, either over less than 0.2 eV or, if that minimum is no hop away, by a way no higher than its lowest hop. Values are for the settled form unless they say otherwise. H was searched throughout one sphere, of radius 3.5 Å about an O, so its forms lie at different places. At +1 it's a hydroxyl. At −1 it was searched as H⁻ on metal, and separately as a hydroxyl beside two electrons that metals trap within 4.2 Å of the H, and a level takes the lower of those in each method unless it says otherwise. That second search mostly began by drawing two metals together as the O between them made way. It had no learned potential, hops or settling, so how fast its form arises is unknown, and charge 0 wasn't started from it. A formation energy has the Fermi level at the conduction edge, counts O from ½O₂ and H from ½H₂ at rest, and has Kumagai and Oba's correction for a charge's images. A level (q/q′) is the Fermi level at which those charges tie. Levels are counted from the same method's conduction edge in the perfect cell, with its atoms at rest, so a negative one is in the gap and a positive one in the band. That edge is at Γ, from a 2×2×2 mesh. Electrons that spread over more than a quarter of the atoms are the band's, and give no value. Atoms' shares and charges, lengths and harmonic wavenumbers are r²SCAN's. A free energy adds the ideal gas and three modes for each atom that comes or goes, and no other change in the film's vibrations or edges. To see whether the glass itself had relaxed, each full shell's form was undone, with any missing O put back in the best of up to 25 holes. A form one hop away wasn't, and may include such a gain. It's the end of one of the lowest few hops, and others may end lower. In, Ga and Zn count as bonded to O within 2.65, 2.35 and 2.5 Å, and to H within 2.45, 2.2 and 2.25. A bond to O is broken or made if it passes that by 0.15 Å on both sides. Coordinates are in Å from the O, the vacant site, the H or the middle of two H.", "film's_making": "The film is modelled by 7 cubic, periodic and stoichiometric cells of 162 atoms, with no surface and no hydrogen of their own. A learned potential cooled each from a melt, at 10 K/ps from 1,900 to 700 K, at no pressure. 1 more of this film's cells was dropped for beginning to crystallise. r²SCAN relaxed the cells to zero pressure, though a cube keeps a shear stress of about 1 GPa, and aged them: it put a vacancy (neutral, and +2) or a proton at each O, or a hydride beside each metal atom, relaxed, undid that and relaxed again, and kept any form that was over 0.04 eV lower with no O–O or metal–metal bond. A wider search can still find lower ones. A sputtered or ALD film isn't made so, and its structure may differ.", "known_errors": "At 34 sites r²SCAN's search was repeated with twice the effort and another seed. Of their 60 forms, 49 kept their energy within 0.05 eV. Seven came out lower, by up to 0.4 eV (about 30% of r²SCAN's gap), and four higher, by up to 0.75. Forms in five compositions were relaxed again in cells eight times as large, in r²SCAN at the lower cutoff and with no new search. Some bare vacancies then gave their electrons to the band, and fell by 0.4 to 1.5 eV (30% of r²SCAN's gap or more), so the small cell can hold forms that a film wouldn't. They were all three neutral ones whose filled level lay within 0.3 eV of the conduction edge, three of 13 from there to 0.7, and seven of nine at +1 within 0.6, but none of 13 deeper forms. With electrons kept at the defect, 39 levels moved by 0.05 eV (root mean square; 4% of that gap), and 81 formation energies by 0.06, but 20 others, in which more than five atoms move over 0.5 Å, by 0.18 (15%). At the same structures, 16 r²SCAN levels differed in VASP by 0.04 eV, and 40 formation energies by 0.07 (root mean squares; 3 and 5% of the gap). From each method's conduction edge, 29 levels lay on average 0.57 eV higher in r²SCAN than in the RPA with G₀W₀'s edge, and 0.40 higher in HSE06 (19 and 14% of G₀W₀'s gap). DD-PBE0's and HISS's differed from the RPA's by 2 and 5% of it (root mean squares), though their gaps are 17% wider. Those tests were made before the hydroxyl was searched at −1. With about twice the starts its energy stayed within 0.05 eV at 17 of 24 sites, fell at six, by up to 0.3 eV (about 25% of r²SCAN's gap), and rose at one, by 0.4. A site then also starts from the whole cell's other minima, which lowered about one in eight, by a median of 0.3 eV and up to 1.2. Others may be missed by as much. In cells eight times as large, 20 forms with two electrons trapped beside one H were relaxed again too. Five of the nine whose filled level lay over r²SCAN's conduction edge or within 0.3 eV of it gave them to the band, but none of 11 deeper ones. With their electrons kept, their levels moved by 0.05 eV (root mean square; 3% of r²SCAN's gap). With the hydroxyl, 13 r²SCAN levels differed in VASP by 0.02 eV (2% of the gap), and 11 lay on average 0.57 eV over the RPA's, HSE06's 0.36 over, DD-PBE0's 0.04 under and HISS's 0.06 over (19, 12, 1 and 2% of G₀W₀'s gap). The correction for images puts its whole charge at the H, which by a model of two point charges lowers its level by about 0.02 eV.", "lab_check": "We found no measured thermodynamic level or formation energy of this defect in an amorphous film, so those and their trends with composition are unchecked. r²SCAN and HSE06 make H a shallow donor in crystalline ZnO, In₂O₃ and β-Ga₂O₃, as H or muonium is observed to be, while DD-PBE0 and HISS put its (+1/−1) level 0.3 eV under β-Ga₂O₃'s conduction edge. In dense amorphous InGaZnO₄ each method makes the lowest H⁺ stabler than the lowest H⁻ up to the conduction edge, in all eight cells, and in HSE06 no neutral atom was stable at any of 58 sites, as measured carriers and muons imply. A hydroxyl beside two trapped electrons, which was searched after that check, is stabler than the cell's lowest H⁺ at the edge in one of them in DD-PBE0 and HISS, and in none in r²SCAN or HSE06. With no bar set, H⁻'s filled level there (at the 50 or so sites where it stood out from the valence band) was on average 27% shallower in HSE06 than a measured state that grows with H but may be OH's, and 3 to 6% deeper in HISS and DD-PBE0. Five of hydrogen's harmonic wavenumbers in crystalline ZnO and In₂O₃ were 5.3% from measured ones in r²SCAN (root mean square, with the stretches' anharmonicity taken out), which just misses our bar of 5%. HSE06's gap of amorphous InGaZnO₄ is 21% under measured ones, and DD-PBE0's and HISS's are 8 to 9% over.", "cell": {"atoms": "In30 Ga6 Zn36 O90", "side_Å": 12.75, "film's_density_g/cm³": 6.14}, "site": "cell 6, site 130, an O that was chosen at random, apart from its cell's others", "cell's_gap_eV": {"r²SCAN": 1.11, "HSE06": 2.22, "DD-PBE0": 2.97, "HISS": 3.1, "HSE06, relaxed": 2.29}, "calculated_static_permittivity_in_the_correction": 13.6, "charges": [{"charge": "+1", "starting_structures": "50, of which 12 went to another place or bonding", "hydrogen_is": "a hydroxyl", "hydrogen": [{"nearest_O_Å": 0.97, "next_O_Å": 2.44, "between_those_O_Å": 2.88, "nearest_O's_metals": "In at 2.24 Å (6 O), In at 2.25 Å (5 O), Zn at 2.27 Å (5 O)", "Bader_charge_e": 0.56}], "from_the_chosen_site_Å": 2.34, "film's_change": {"furthest_move": "O by 0.95 Å", "move_over_0.5_Å": "4 O", "bonds_broken": "1 In–O", "bonds_made": "3 In–O and 1 Zn–O"}, "atoms_within_3.5_Å_xyz": "H 0.00 0.00 0.00; O 0.51 -0.39 -0.73; O -2.36 -0.39 -0.45; O 2.03 0.24 1.41; In -1.12 -1.64 -1.63; O -1.28 1.56 1.59; In 2.45 0.75 -0.66; Zn 0.05 0.97 -2.48; O -0.77 2.26 -1.22; Zn -2.24 1.49 -0.14; In 0.50 1.39 2.65; In 1.65 -1.91 1.75; Zn -1.86 -2.17 1.41; O -0.21 -1.96 2.57; Zn -0.06 3.24 0.34; O -1.18 -3.15 -0.18; O -0.63 -0.64 -3.37", "H's_wavenumbers_cm⁻¹": [3677, 942, 656], "formation_energy_eV": {"r²SCAN": -1.04, "HSE06": -0.94, "DD-PBE0": -0.61, "HISS": -0.62, "HSE06, relaxed": -0.88}, "of_which_the_images'_correction_in_r²SCAN_eV": 0.07, "to_add_for_a_free_energy_eV": {"for its H, against 0.05 bar of H₂": {"100 °C": 0.44}}}, {"charge": "0", "searched_without": "any start from the hydroxyl beside trapped electrons, which with one electron may be a form too, and the lowest", "starting_structures": "2, of which 2 gave electrons to the conduction band", "no_form": "r²SCAN found none here, and the hybrids weren't tried."}, {"charge": "−1", "searched_as": "H⁻ on metal", "starting_structures": "45, of which 3 went to another place or bonding and 7 gave electrons to the conduction band", "hydrogen_is": "H on metal", "hydrogen": [{"nearest_O_Å": 2.591, "its_metals": "Zn at 1.66 Å (3 O), Zn at 1.79 Å (4 O)", "Bader_charge_e": -0.44}], "from_the_chosen_site_Å": 2.69, "film's_change": {"furthest_move": "Zn by 0.94 Å", "move_over_0.5_Å": "2 Zn", "bonds_broken": "1 Zn–O"}, "atoms_within_3.5_Å_xyz": "H 0.00 0.00 0.00; Zn -0.71 -1.08 1.04; Zn -0.59 0.70 -1.54; O -2.35 0.82 -0.71; O -0.03 -1.10 -2.54; O 0.71 -1.09 2.45; O 2.49 -1.24 -0.52; Zn 1.77 -0.39 -2.27; Zn 0.87 0.82 2.65; O -0.39 -2.89 0.41; O -0.44 2.79 -0.86; O 2.25 1.34 -1.41; O -0.60 2.08 2.08; In 1.44 2.78 0.03; O 2.32 1.54 1.52; Zn -0.04 -2.80 -1.53; Zn 3.18 0.45 0.14; O -2.48 -0.88 1.96; In 2.25 -2.11 1.37; In -2.18 2.69 0.38", "H's_wavenumbers_cm⁻¹": [1462, 915, 633], "highest_filled_Kohn–Sham_level_with_over_8%_on_H,_where_near_or_over_the_valence_edge_eV": {"r²SCAN": -0.75, "HSE06": -1.7, "DD-PBE0": -2.44, "HISS": -2.49, "HSE06, relaxed": -1.74}, "formation_energy_eV": {"r²SCAN": 1.33, "HSE06": 1.28, "DD-PBE0": 0.94, "HISS": 0.99, "HSE06, relaxed": 1.23}, "of_which_the_images'_correction_in_r²SCAN_eV": 0.1, "a_lower_form_one_hop_away": {"hop": "H moves among the metals", "barrier_in_r²SCAN_eV": 1.55, "formation_energy_eV": {"r²SCAN": 1.15, "HSE06": 0.96, "DD-PBE0": 0.63, "HISS": 0.6, "HSE06, relaxed": 0.91}}, "to_add_for_a_free_energy_eV": {"for its H, against 0.05 bar of H₂": {"100 °C": 0.3}}}, {"charge": "−1", "searched_as": "a hydroxyl beside two trapped electrons", "starting_structures": "101, of which 69 gave electrons to the conduction band, 5 went to another place or bonding and 4 trapped their charge elsewhere in the film", "hydrogen_is": "a hydroxyl", "hydrogen": [{"nearest_O_Å": 0.969, "next_O_Å": 2.54, "between_those_O_Å": 2.97, "nearest_O's_metals": "Zn at 1.99 Å (5 O), Zn at 2.05 Å (4 O)", "Bader_charge_e": 0.49}], "trapped_electrons": {"of_the_highest_filled_level": "In with 4 O has 15% (and gains 0.65 e), Zn with 3 O has 14% (and gains 0.40 e)", "closest_of_those_metals": "In–Zn at 2.53 Å, against 2.99 in the perfect film"}, "from_the_chosen_site_Å": 2.36, "film's_change": {"furthest_move": "O by 2.82 Å", "move_over_0.5_Å": "1 O and 1 Zn", "bonds_broken": "2 In–O and 2 Zn–O", "bonds_made": "1 In–O and 4 Zn–O"}, "atoms_within_3.5_Å_xyz": "H 0.00 0.00 0.00; O -0.83 0.46 0.21; Zn 2.17 0.62 0.10; Zn -1.67 -0.94 1.44; Zn -1.57 1.08 -1.54; In 1.54 -1.55 1.24; O 1.40 1.60 -1.39; O -0.02 -0.74 2.61; Zn -0.04 1.20 2.48; O -0.99 -0.64 -2.57; O -1.34 -2.49 0.35; O 1.46 1.98 1.45; Zn 0.68 0.40 -2.79; Zn -0.98 -2.33 -1.57; In 0.53 3.15 -0.03", "H's_wavenumbers_cm⁻¹": [3574, 916, 628], "trapped_electrons'_Kohn–Sham_level_eV": {"r²SCAN": -0.25, "HSE06": -0.84, "DD-PBE0": -1.54, "HISS": -1.36, "HSE06, relaxed": -0.89}, "formation_energy_eV": {"r²SCAN": 1.35, "HSE06": 1.26, "DD-PBE0": 0.95, "HISS": 1.21, "HSE06, relaxed": 1.23}, "of_which_the_images'_correction_in_r²SCAN_eV": 0.09, "to_add_for_a_free_energy_eV": {"for its H, against 0.05 bar of H₂": {"100 °C": 0.43}}, "relaxed_at_+1,_in_r²SCAN_at_the_lower_cutoff": {"over_the_form_given_at_+1_eV": 2.61, "film's_furthest_atom_from_its_first_place_Å": 2.77}}], "level_(+1/−1)_from_the_conduction_edge_eV": {"r²SCAN": 1.19, "HSE06": 1.1, "DD-PBE0": 0.78, "HISS": 0.8, "HSE06, relaxed": 1.06}, "that_level_with_each_form_at_−1_eV": {"searched as H⁻ on metal": {"r²SCAN": 1.19, "HSE06": 1.11, "DD-PBE0": 0.78, "HISS": 0.8, "HSE06, relaxed": 1.06}, "searched as a hydroxyl beside two trapped electrons": {"r²SCAN": 1.2, "HSE06": 1.1, "DD-PBE0": 0.78, "HISS": 0.91, "HSE06, relaxed": 1.06}}, "that_level_with_the_lower_forms_one_hop_away_eV": {"r²SCAN": 1.1, "HSE06": 0.95, "DD-PBE0": 0.62, "HISS": 0.61, "HSE06, relaxed": 0.89}, "stable_charge_at_the_conduction_edge,_before_any_hop": {"r²SCAN": "+1", "HSE06": "+1", "DD-PBE0": "+1", "HISS": "+1", "HSE06, relaxed": "+1"}, "those_methods_agree_on_it": true, "notes": ["In the second form at −1, in r²SCAN, the highest filled level lies over the conduction edge or within 0.3 eV of it, so in a larger cell the band may take its electrons."], "note_on_the_runs": "A run of rough relaxations has up to four, with the time of all and the steps of the longest.", "run_times": ["rough r²SCAN relaxations of a search, in our DFT code, 30 runs (162 to 163 atoms): 48 to 674 s each on 8 vCPUs (AMD EPYC, Intel Xeon).", "relaxations with a learned potential, and not DFT, 2 runs (163 atoms): 6 to 7 s each on one shared H100.", "r²SCAN relaxation and single point, in our DFT code, 4 runs (162 to 163 atoms): 136 to 242 s each on 8 vCPUs (AMD EPYC).", "single points in HSE06, DD-PBE0, HISS, with the search for lower states, in our DFT code, 3 runs (162 to 163 atoms): 37 to 60 s each on one H200.", "HSE06 relaxation and single point, in our DFT code, 3 runs (162 to 163 atoms): 20 to 27 s each on one H200.", "r²SCAN force constants by finite differences, in our DFT code, 3 runs (163 atoms): 247 to 1,285 s each on 8 vCPUs (AMD EPYC, Intel Xeon).", "the molecule H₂ in each method, in our DFT code (2 atoms): 73 s on one H200.", "rough r²SCAN relaxations of a search, in our DFT code, 28 runs (162 to 163 atoms): 141 to 2,579 s each on 4 vCPUs (AMD EPYC, Intel Xeon).", "single points in HSE06, DD-PBE0, HISS, with the search for lower states, in our DFT code (163 atoms): 2,551 s on 16 vCPUs (Intel Xeon).", "HSE06 relaxation and single point, in our DFT code (163 atoms): 399 s on 16 vCPUs (AMD EPYC).", "single points in r²SCAN, HSE06, DD-PBE0, HISS, with the search for lower states, in our DFT code (162 atoms): 116 s on one H200.", "single points in HSE06, with the search for lower states, in our DFT code (162 atoms): 39 s on one H200."]}